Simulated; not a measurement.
{"formula": "CaY3Ti4O12", "space_group": "P1", "property": "band gap", "method": {"name": "HSE06, without phonons or spin–orbit coupling", "program": "dft", "known_error": "In our tests on seven magnetic oxides of Ti or V, HSE06's gap was 0.9 to 2.2 eV wider than the measured one."}, "notes": ["Those differ slightly, which adds to the error of any difference between the runs, and can by itself fail a check.", "The least direct gap is taken within one spin.", "HSE06 can hold up moments and open a false gap in a compound that is really a metal, as many with one d electron or a mixed valence are.", "Coordinates of k are in the reciprocal axes of the conventional cell.", "The remaining notes are on the crystal's structure and ground state.", "r²SCAN+U can choose the wrong magnetic order, or give one to a crystal that really has none.", "A U can give moments to a compound with one d electron that really has none, as it does the metal SrVO₃, and VO₂, whose ions really pair.", "With a U, an order of the d orbitals can distort a crystal far more than it really does."], "caution": "The crystal's structure or ground state is in some doubt; see the notes after the results.", "values": {"band_gap_eV": 1.61, "gap_type": "between opposite spins", "valence_top_at": "zone-boundary point k = (0.5, 0, 0.5)", "conduction_bottom_at": "Γ", "least_direct_gap_eV": 1.68, "least_direct_gap_at": "zone-boundary point k = (0.5, 0, 0.5)", "sizes_of_the_largest_moments_within_atomic_spheres_μB": {"Ti": 0.66}}, "structure": {"cell": {"a": 5.355, "b": 5.63, "c": 7.667, "alpha": 89.85, "beta": 89.94, "gamma": 89.98}, "sites": [["Ca", "1a", 0, 0, 0], ["Y", "1a", 0.0318, 0.1327, 0.495], ["Y", "1a", 0.4949, 0.6298, 0.4961], ["Y", "1a", 0.5336, 0.4926, 0.0014], ["Ti", "1a", 0.0121, 0.564, 0.7501], ["Ti", "1a", 0.0117, 0.5647, 0.2465], ["Ti", "1a", 0.5156, 0.0604, 0.7511], ["Ti", "1a", 0.5167, 0.0607, 0.2469], ["O", "1a", 0.1291, 0.5933, 0.9908], ["O", "1a", 0.2132, 0.8724, 0.3065], ["O", "1a", 0.2181, 0.8699, 0.6824], ["O", "1a", 0.3154, 0.3718, 0.3014], ["O", "1a", 0.3207, 0.3532, 0.6829], ["O", "1a", 0.4137, 0.0998, 0.9893], ["O", "1a", 0.6326, 0.0192, 0.505], ["O", "1a", 0.6906, 0.7569, 0.8022], ["O", "1a", 0.7003, 0.7428, 0.2008], ["O", "1a", 0.8034, 0.2578, 0.8019], ["O", "1a", 0.8124, 0.2549, 0.1998], ["O", "1a", 0.9004, 0.5245, 0.504]], "relaxed_in": "r²SCAN+U (U = 1.4 eV on Ti)", "starting_structure": "a calculated one from the Materials Project"}, "ground_state": {"method": "r²SCAN+U", "program": "dft", "energy_above_hull_meV_per_atom": 0, "band_gap_eV": 0.89, "magnetic_order": "ferromagnetic"}, "notes_on_the_results": {"notes": ["The valence top is in the majority spin, and the conduction bottom in the other.", "The remaining notes are on the crystal's structure and ground state.", "The crystal's relaxation began in space group Pm with 20 atoms in the primitive cell, and didn't keep that symmetry."]}, "run_times": {"this_property": ["HSE06 single point with band energies (20 atoms, 32 k-points, bands at 3 k-points, spin-polarised): 2.6 min on 16 vCPUs (Intel Xeon).", "PBEsol+U single point (20 atoms, 12 k-points, spin-polarised): 20 s on 4 vCPUs (Intel Xeon).", "PBEsol+U single point (20 atoms, 12 k-points, spin-polarised): 8 s on 16 vCPUs (Intel Xeon).", "PBEsol+U search for the lowest filling of the orbitals (20 atoms, 12 k-points, spin-polarised, light settings): 1.9 min on 4 vCPUs (Intel Xeon).", "HSE06 single point with band energies (20 atoms, 32 k-points, bands at 3 k-points, spin-polarised): 6.5 min on 16 vCPUs (Intel Xeon).", "Together these used 2.6 vCPU-hours."]}}